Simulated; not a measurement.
{"formula": "SrGeO3", "space_group": "C2/c", "property": "core-level shift in X-ray photoemission", "of": {"line": "O 1s", "reference": "IrO₂, in space group 136"}, "method": {"name": "r²SCAN without spin–orbit coupling, with a core electron taken out of one atom in a supercell of 90 atoms, and the valence electrons relaxed (ΔSCF). Our own script subtracts the reference crystal's result", "program": "VASP 6.6.1, with our DFT code and pydefect 0.10.1 for a charged supercell's images", "known_error": "In our tests on 16 lines of oxides with a gap, 11 shifts were 0.4 to 1.5 eV above the measured ones, by 1.1 on average, and the others, which were Ti's and those of the narrow-gap Bi₂O₂Se, were up to 0.8 below them."}, "notes": ["The hole leaves the supercell charged. The screening part includes a correction of +0.64 eV for its periodic images, with the electrons' permittivity of 2.8 to 3.0 that our DFT code gives in r²SCAN.", "Counted from the valence band's top, as the known error's measurements of such crystals are too, a shift tells as much of that top as of the atom's charge. Counted from the Fermi level, as most spectra are, the line would lie higher by up to that top's real distance from the conduction band. The top is r²SCAN's, whose error differs between kinds of state, so a small shift between two crystals with unlike tops may be the functional's.", "The sites of O are numbered as the structure lists them, and a value without a site is the mean over its atoms.", "A positive shift is a higher binding energy than the reference's. The initial-state part is from the level's depth in the ground state, and the screening part is positive where the hole is screened less well than in the reference. Satellites, vibrations and surfaces are left out.", "The level's depth is from the crystal's own cell, and the screening part from two runs of the supercell with the same settings, with the hole and without. There the hole's atom is a species of its own, and the others may have softer PAW files.", "The reference was calculated at its measured structure.", "The remaining notes are on the crystal's structure and ground state.", "The gap in r²SCAN is typically 20 to 30% too narrow, by our tests."], "structure": {"cell": {"a": 12.562, "b": 7.273, "c": 11.265, "beta": 111.34}, "sites": [["Sr", "4c", 0.25, 0.25, 0], ["Sr", "8f", 0.0858, 0.2437, 0.4993], ["Ge", "4e", 0, 0.8433, 0.25], ["Ge", "8f", 0.1295, 0.4525, 0.2463], ["O", "4e", 0, 0.3504, 0.25], ["O", "8f", 0.0506, 0.0612, 0.899], ["O", "8f", 0.1161, 0.3011, 0.7486], ["O", "8f", 0.1251, 0.4066, 0.0951], ["O", "8f", 0.2276, 0.4038, 0.3944]], "relaxed_in": "r²SCAN", "starting_structure": "a measured one from the Crystallography Open Database"}, "values": {"binding_energy_from_the_valence_band_top_eV": 528.42, "binding_energy_shift_eV": -1.58, "initial_state_part_eV": -3.76, "screening_part_eV": 2.18, "binding_energy_from_the_valence_band_top_by_site_eV": {"O1": 529.17, "O2": 528.03, "O3": 529.17, "O4": 528.09, "O5": 528.02}, "binding_energy_shift_by_site_eV": {"O1": -0.83, "O2": -1.97, "O3": -0.83, "O4": -1.91, "O5": -1.98}, "initial_state_part_by_site_eV": {"O1": -3.08, "O2": -4.12, "O3": -3.08, "O4": -4.05, "O5": -4.13}, "screening_part_by_site_eV": {"O1": 2.25, "O2": 2.16, "O3": 2.25, "O4": 2.14, "O5": 2.14}, "counted_from": "the valence band's top", "reference_counted_from": "the Fermi level"}, "ground_state": {"method": "r²SCAN", "program": "our DFT code", "energy_above_hull_meV_per_atom": 0, "magnetic_order": "none"}, "run_times": {"this_property": ["Our DFT code, r²SCAN DFPT permittivity and Born charges with their ground state (30 atoms, 24 k-points, 96-point k-mesh for the field's response in a reduced basis): 8.4 min on 16 vCPUs (AMD EPYC).", "pydefect, image-charge correction: 2 s on 4 vCPUs (Intel Xeon).", "Its runs, timed or not, include those on its reference."]}}